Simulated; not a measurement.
{"formula": "BiRhSe", "space_group": "P2_13", "property": "Raman spectrum", "method": {"name": "harmonic modes at Γ, from force constants, Born charges and Raman tensors by perturbation theory in r²SCAN, with Placzek's formula for a powder's areas at 532 nm and 300 K, off resonance", "program": "The DFT code, with our own scripts for the modes, their symmetries and their areas", "known_error": "In our tests on 40 insulators, half of 110 measured Raman lines were met within 1.4%, and nine in ten within 7%; the line of largest area was the one that is measured strongest in 8 of 10 crystals (whose spectra we took from memory), and no efficiency was set against a measured one."}, "notes": ["Strongest means of largest area. Widths aren't calculated, and a narrow line may stand taller.", "Only a few kinds of bond are examined in naming a mode's motion, so it may also stretch others.", "The vibrations are calculated without spin–orbit coupling, which can shift them with such heavy atoms.", "The remaining notes are on the crystal's structure and ground state.", "Without spin–orbit coupling, the gap in r²SCAN of a compound of Pb, Bi or Po can be far wider than the real one, as it is in PbTe and Bi₂Te₃.", "With spin–orbit coupling a gap in r²SCAN is usually too narrow, so it needn't be nearer the real one than the gap without."], "caution": "Some of these results are doubtful; see the notes after them.", "values": {"lines_allowed_by_symmetry": 14, "strongest_line_cm-1": 189, "strongest_line_percent_of_area": 48, "strongest_line_efficiency_1e-9_per_cm_per_sr": 84000, "total_efficiency_1e-9_per_cm_per_sr": 170000, "lines": [{"frequency_cm-1": 79, "symmetry": "A", "area_percent_of_strongest": 31, "kinetic_energy_and_motion": "Bi 83%"}, {"frequency_cm-1": 83, "symmetry": "T", "area_percent_of_strongest": 2, "kinetic_energy_and_motion": "Bi 67%, Rh 17%, Se 16%"}, {"frequency_cm-1": 92, "symmetry": "E", "area_percent_of_strongest": 2, "kinetic_energy_and_motion": "Bi 77%, Rh 20%"}, {"frequency_cm-1": 114, "symmetry": "T", "area_percent_of_strongest": "<1", "kinetic_energy_and_motion": "Bi 92%"}, {"frequency_cm-1": 148, "symmetry": "T", "area_percent_of_strongest": 5, "kinetic_energy_and_motion": "Se 45%, Bi 36%, Rh 19%"}, {"frequency_cm-1": 149, "symmetry": "E", "area_percent_of_strongest": 11, "kinetic_energy_and_motion": "Se 64%, Rh 20%, Bi 16%"}, {"frequency_cm-1": 160, "symmetry": "A", "area_percent_of_strongest": 36, "kinetic_energy_and_motion": "Rh 75%; stretches Rh–Bi"}, {"frequency_cm-1": 167, "symmetry": "T", "area_percent_of_strongest": 2, "kinetic_energy_and_motion": "Rh 55%, Se 25%, Bi 20%; stretches Rh–Bi and Rh–Se"}, {"frequency_cm-1": 180, "symmetry": "T", "area_percent_of_strongest": "<1", "kinetic_energy_and_motion": "Rh 71%, Se 18%; stretches Rh–Bi"}, {"frequency_cm-1": 188, "symmetry": "T", "area_percent_of_strongest": 1, "kinetic_energy_and_motion": "Se 72%, Rh 16%; stretches Rh–Se"}, {"frequency_cm-1": 189, "symmetry": "A", "area_percent_of_strongest": 100, "kinetic_energy_and_motion": "Se 76%, Rh 20%"}, {"frequency_cm-1": 203, "symmetry": "E", "area_percent_of_strongest": 13, "kinetic_energy_and_motion": "Rh 60%, Se 32%; stretches Rh–Se and Rh–Bi"}, {"frequency_cm-1": 204, "symmetry": "T", "area_percent_of_strongest": "<1", "kinetic_energy_and_motion": "Se 63%, Rh 33%; stretches Rh–Se"}, {"frequency_cm-1": 220, "symmetry": "T", "area_percent_of_strongest": 2, "kinetic_energy_and_motion": "Rh 57%, Se 38%; stretches Rh–Se and Rh–Bi"}], "optical_modes_by_where_symmetry_allows_them": {"Raman": "3A + 3E", "Raman and infrared": "8T"}, "mean_electronic_permittivity": 27.06}, "structure": {"cell": {"a": 6.34}, "sites": [["Bi", "4a", 0.371, 0.371, 0.371], ["Rh", "4a", 0.0125, 0.0125, 0.0125], ["Se", "4a", 0.622, 0.622, 0.622]], "relaxed_in": "r²SCAN", "starting_structure": "a calculated one from the Materials Project"}, "ground_state": {"method": "r²SCAN", "program": "dft", "energy_above_hull_meV_per_atom": 0, "magnetic_order": "none"}, "notes_on_the_results": {"notes": ["In the vibration at 189 cm⁻¹, with the largest move of an atom taken as 0.1 Å, the first-order changes of length include +0.04 Å for Rh–Se (2.56 Å long), −0.02 Å for Rh–Bi (2.70 Å long) and −0.11 Å for Bi–Se (2.76 Å long).", "With a least direct gap of only 0.80 eV in r²SCAN, the Raman strengths are rough, and in our test a gap of 1.2 eV gave ZnO the wrong strongest line. They grow fast as a gap narrows, so any error in the gap shows in them, and a laser of 2.33 eV that is near the real gap, or above it, gives other strengths, by resonance.", "Polar modes are given at their transverse frequencies, with only the Raman area that is scattered within about 15 cm⁻¹ of those. Their longitudinal and oblique waves scatter at other frequencies, up to 227 cm⁻¹, and are left out of the lines, the total and the shares.", "A separate calculation of its harmonic spectrum, by frozen waves, found no imaginary mode at its own wavevectors."]}, "run_times": {"this_property": ["r²SCAN DFPT Γ-point phonons, permittivity and Born charges with their ground state (12 atoms, 250 k-points, further k-points of its own for the field's response): 1.9 min on 16 vCPUs (AMD EPYC).", "r²SCAN DFPT Raman tensors and χ⁽²⁾ with their ground state (12 atoms, 4×4×4 k-mesh, 7×7×7 k-mesh for the density and further k-points of its own for the field's response): 4.7 min on 16 vCPUs (AMD EPYC).", "Together these used 1.7 vCPU-hours."]}}